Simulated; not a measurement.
{"formula": "Fe3Sb(PO4)4", "space_group": "Pm", "property": "electric field gradients and quadrupole couplings", "method": {"name": "r²SCAN+U (U = 2.5 eV on Fe)", "program": "dft", "known_error": "In our tests on 74 crystals, none a known magnet or with a U, 83 quadrupole couplings lay typically 10% from the measured ones, but small ones can be far off, and in four salts with nearly degenerate d orbitals Fe's Mössbauer splittings were mostly 1.6 to 3 times too large."}, "notes": ["The gradients are for atoms at rest. Vzz is the tensor's principal value of largest size. A coupling is the size of eQVzz/h, for the isotope's tabulated quadrupole moment Q (Stone, IAEA, INDC(NDS)-0833, 2021). A site's number counts its element's sites in the structure's order.", "Spin–orbit coupling is left out, which can move the gradients at and beside Sb. In our tests it moved some heavy elements' by next to nothing, and Bi's in Bi₂Se₃ by over half.", "The gradients are those of the magnetic state, whose order, uneven filling of the orbitals or slight distortion can give a site a gradient or an asymmetry that the structure's symmetry forbids. Where it makes a site's atoms differ, the largest is given. An NQR line leaves out the hyperfine field of that order, which would split it.", "The remaining notes are on the crystal's structure and ground state.", "r²SCAN+U can choose the wrong magnetic order, or give one to a crystal that really has none."], "caution": "Some of these results are doubtful; see the notes after them.", "values": {"sites": {"Fe1": {"Vzz_1e21_V_per_m2": -9.21, "asymmetry": 0.45}, "Fe2": {"Vzz_1e21_V_per_m2": 10.2, "asymmetry": 0.16}, "Fe3": {"Vzz_1e21_V_per_m2": -7.68, "asymmetry": 0.74}, "Sb": {"Vzz_1e21_V_per_m2": 4.91, "asymmetry": 0.19, "Vzz_axis": "at 72° to its shortest bond (to O)", "isotope": "121Sb", "quadrupole_coupling_size_MHz": 64.4, "highest_NQR_line_MHz": 19.2}, "P1": {"Vzz_1e21_V_per_m2": -2.82, "asymmetry": 0.7}, "P2": {"Vzz_1e21_V_per_m2": 3.26, "asymmetry": 0.66}, "P3": {"Vzz_1e21_V_per_m2": 1.22, "asymmetry": 0.76}, "P4": {"Vzz_1e21_V_per_m2": -2.32, "asymmetry": 0.82}, "O1": {"Vzz_1e21_V_per_m2": 9.03, "asymmetry": 0.01, "isotope": "17O", "quadrupole_coupling_size_MHz": 5.59, "highest_NQR_line_MHz": 1.68}, "O2": {"Vzz_1e21_V_per_m2": 9.52, "asymmetry": 0.21, "isotope": "17O", "quadrupole_coupling_size_MHz": 5.89, "highest_NQR_line_MHz": 1.75}, "O3": {"Vzz_1e21_V_per_m2": 9.41, "asymmetry": 0.02, "isotope": "17O", "quadrupole_coupling_size_MHz": 5.83, "highest_NQR_line_MHz": 1.75}, "O4": {"Vzz_1e21_V_per_m2": 9.67, "asymmetry": 0.08, "isotope": "17O", "quadrupole_coupling_size_MHz": 5.98, "highest_NQR_line_MHz": 1.79}, "O5": {"Vzz_1e21_V_per_m2": 10.4, "asymmetry": 0.5, "isotope": "17O", "quadrupole_coupling_size_MHz": 6.43, "highest_NQR_line_MHz": 1.85}, "O6": {"Vzz_1e21_V_per_m2": 9.76, "asymmetry": 0.14, "isotope": "17O", "quadrupole_coupling_size_MHz": 6.04, "highest_NQR_line_MHz": 1.8}, "O7": {"Vzz_1e21_V_per_m2": 11.5, "asymmetry": 0.31, "isotope": "17O", "quadrupole_coupling_size_MHz": 7.14, "highest_NQR_line_MHz": 2.1}, "O8": {"Vzz_1e21_V_per_m2": 9.31, "asymmetry": 0.32, "isotope": "17O", "quadrupole_coupling_size_MHz": 5.76, "highest_NQR_line_MHz": 1.69}, "O9": {"Vzz_1e21_V_per_m2": -8.23, "asymmetry": 0.79, "isotope": "17O", "quadrupole_coupling_size_MHz": 5.09, "highest_NQR_line_MHz": 1.39}, "O10": {"Vzz_1e21_V_per_m2": -8.58, "asymmetry": 0.93, "isotope": "17O", "quadrupole_coupling_size_MHz": 5.31, "highest_NQR_line_MHz": 1.42}, "O11": {"Vzz_1e21_V_per_m2": -8.64, "asymmetry": 0.79, "isotope": "17O", "quadrupole_coupling_size_MHz": 5.35, "highest_NQR_line_MHz": 1.47}, "O12": {"Vzz_1e21_V_per_m2": 9.88, "asymmetry": 0.93, "isotope": "17O", "quadrupole_coupling_size_MHz": 6.11, "highest_NQR_line_MHz": 1.64}}}, "structure": {"cell": {"a": 4.868, "b": 5.973, "c": 9.956, "beta": 91.58}, "sites": [["Fe", "1a", 0, 0, 0], ["Fe", "1a", 0.391, 0, 0.5054], ["Fe", "1b", 0.5063, 0.5, 0.9547], ["Sb", "1b", 0.8834, 0.5, 0.4444], ["P", "1a", 0.5446, 0, 0.8254], ["P", "1a", 0.8392, 0, 0.3123], ["P", "1b", 0.0679, 0.5, 0.1276], ["P", "1b", 0.3242, 0.5, 0.6387], ["O", "1a", 0.1406, 0, 0.3468], ["O", "1a", 0.2385, 0, 0.8513], ["O", "1a", 0.5991, 0, 0.6774], ["O", "1a", 0.7892, 0, 0.1614], ["O", "1b", 0.1494, 0.5, 0.2775], ["O", "1b", 0.2901, 0.5, 0.7889], ["O", "1b", 0.6308, 0.5, 0.609], ["O", "1b", 0.7574, 0.5, 0.1088], ["O", "2c", 0.204, 0.2987, 0.0548], ["O", "2c", 0.1702, 0.3011, 0.5668], ["O", "2c", 0.6927, 0.2014, 0.8999], ["O", "2c", 0.6844, 0.199, 0.3817]], "relaxed_in": "r²SCAN+U (U = 2.5 eV on Fe)", "starting_structure": "a calculated one from the Materials Project"}, "ground_state": {"method": "r²SCAN+U", "program": "dft", "energy_above_hull_meV_per_atom": 76, "magnetic_order": "antiferromagnetic", "kind_of_order_is_decided_in_this_method": false}, "notes_on_the_results": {"notes": ["By Löwdin's projections, Sb's p orbital along the axis of Vzz holds 0.50 electrons, and the two across it 0.54 each on average. These counts move charge from anions to cations, so they compare only between sites with like neighbours, and to about 0.03 electron. In our tests an imbalance of under 0.2 electron followed the gradient poorly.", "At Fe1, Fe2, Fe3, P1, P2, P3, P4, O1, O2, O3, O4, O5, O6, O7, O8, O9, O10, O11 and O12, a coarser mesh of k-points may change the gradient by up to a quarter, or by 0.04 × 10²¹ V/m² where it is small.", "Where the asymmetry is near 1, Vzz's sign and axis say little.", "The remaining notes are on the crystal's structure and ground state.", "The magnetic order is undecided, since the lowest states are too close to rank with confidence.", "The electrons with a U may settle in several states, and this is the lowest that a search found in this cell.", "The ground state's Fermi level lies about 0.7 eV above a gap of about 0.9 eV, with 4 electrons between them for every 48 atoms.", "The crystal comes out as a metal with its U, which suits insulators: a U favours moments, and an order of charges or orbitals that would open a gap can be missed."]}, "run_times": {"this_property": ["r²SCAN+U single point with electric field gradients, 2 runs (48 atoms, spin-polarised): 2.4 min (108 k-points) and 3.8 min (180 k-points) on 16 vCPUs (AMD EPYC).", "r²SCAN+U single point (48 atoms, 160 k-points, spin-polarised): 3.5 min on 16 vCPUs (AMD EPYC).", "Together these used 2.6 vCPU-hours."]}}